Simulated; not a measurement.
{"film": "amorphous GeS₂", "gas": "NH₃", "method": "Plane-wave PAW DFT in VASP 6.6.1, at Γ, in fixed periodic cells with one neutral molecule or atom of the gas. The learned potential PET-MAD-S 1.6, with D3, proposed the sites and paths, and chose the optimiser's steps. Any structure here was then relaxed on r²SCAN+rVV10's own forces, with a cutoff of 400 eV and VASP's standard PAW datasets for most non-metals. Those settings also gave the vibrations, and leave multiple bonds such as N₂'s about 1% too long. Energies are single points at those structures, with more accurate datasets and a cutoff of 600 eV, in r²SCAN+rVV10, rev-vdW-DF2, PBE0-D3(BJ) and r²SCAN. The last lacks long-range dispersion, and any of them may prefer another site or path than the first's. Spin is assumed to be absent. Energies have no zero-point or thermal term, unless they say so.", "cells": "The film is modelled by 6 periodic cells, with no surface, which were chosen from 10 for a low energy and a wide gap. First a learned NEP potential quenched them from the melt at a median of about 0.5 K/ps under 0.3 GPa, and the learned PET-MAD-S 1.6 annealed those. r²SCAN, in an earlier build of our DFT code, then aged each by keeping whichever of over 100 local disturbances lowered it, and r²SCAN+rVV10 relaxed it to zero stress. This case tried 5 of them, with their atoms relaxed again in VASP.", "check_against_measurements": "This case has no verdict of its own. r²SCAN+rVV10's medians, with zero-point energy, were compared with measurements by marks that were set beforehand. For He, Ne, H₂, O₂, Ar and N₂ in plain, melt-quenched amorphous SiO₂ they're 0.07 eV from silica glass's heats of solution on average, and five bind too strongly. That passes the mark of 0.1 eV, but is 64% of their mean size, so it shows little more than that they're small. SiO₂ of ordinary density that was built by bond switching does the same.", "known_errors": "These are in r²SCAN+rVV10, with percentages of the values' mean size. A case's cells scatter by 0.12 eV (33%) on average, as a standard deviation, so a median of five is itself rough. In cells of 22 films, nearly all of light elements, eight k-points, relaxing at the final settings, or single points in a second code (our DFT code) each moved the value by at most 0.006 eV (under 2%) on average, as did eight copies of the cell with one molecule, in the learned potential. A harder search from another seed found a site more than 0.05 eV lower in 1 of 30 cells, by 0.38 eV (57% of that one).", "film_alone": {"atoms_in_a_cell": {"Ge": 34, "S": 68}, "density_g_per_cm3": 2.72, "median_gap_at_Γ_eV": {"r²SCAN+rVV10": 1.5, "rev-vdW-DF2": 1.31, "PBE0-D3(BJ)": 2.79, "r²SCAN": 1.51}}, "definitions": "A cell's energy of solution is that of moving one molecule or atom from the vacuum to the lowest site found in that cell, and is negative where it binds. The gas has to stay whole, with no new covalent bond, though it may bind to a metal's ion, and H₂O, NH₃, HF and H₂ to any cation. The potential relaxed it from dozens of starts in each cell, and r²SCAN+rVV10 from the lowest few of those. A real film also has rare sites that cells so small lack, which could hold the first of a gas more tightly. The gas's vibrations are harmonic, with the film held. One whose force constant is negative or under 0.05 eV/Å² is listed as soft, and is raised to that wherever it's used. The film's strain energy is that of its atoms as they stand, with the gas taken away, minus the relaxed film's. Two of the film's atoms count as bonded up to 0.33 Å beyond their covalent radii's sum, but not a metal to a metal, Si or Ge, nor two cations that only share an edge. A bond is listed as broken or made only if their distance also changes by more than 0.5 Å.", "cells_with_a_value": 5, "free_gas_in_r²SCAN+rVV10": {"bonds_Å": [1.017, 1.017, 1.018], "wavenumbers_per_cm": [1030, 1650, 1650, 3460, 3580, 3580]}, "median_energy_of_solution_eV": {"r²SCAN+rVV10": -1.26, "rev-vdW-DF2": -1.07, "PBE0-D3(BJ)": -1.31, "r²SCAN": -1.04}, "methods_with_dispersion_agree": {"on_the_sign": true, "spread_eV": 0.24, "as_a_percent_of_r²SCAN+rVV10's": 19}, "r²SCAN+rVV10's_median_with_the_gas's_zero-point_energy_eV": -1.13, "by_cell": {"cell 1": {"energy_above_the_free_gas_eV": {"r²SCAN+rVV10": -1.29, "rev-vdW-DF2": -1.13, "PBE0-D3(BJ)": -1.37, "r²SCAN": -1.04}, "r²SCAN+rVV10": {"zero-point_energy_above_the_free_gas's_eV": 0.13, "gas's_wavenumbers_per_cm": [190, 260, 310, 430, 840, 870, 1300, 1540, 1580, 3080, 3170, 3400], "gas's_bonds_Å": [1.026, 1.037, 1.04], "nearest_contacts_Å": "N···Ge 1.98, H···S 2.14, H···S 2.27, H···S 2.47, H···Ge 2.96, H···Ge 3.14", "gas's_Bader_charge": 0.14, "from_its_centre_to_the_untouched_film's_nearest_atom_Å": 2.07, "film's_largest_move_Å": "S 1.21", "film's_strain_energy_eV": 0.96, "part_of_that_which_stays_once_the_film_is_relaxed_without_the_gas_eV": 0.42, "film's_bonds_changed": {"broken": {"Ge–S": 1}}, "gas's_atoms_from_its_centre_Å": "N 0.00 -0.06 0.02; H -0.28 0.52 0.83; H 0.92 0.26 -0.34; H -0.68 0.03 -0.74", "film's_atoms_within_4_Å_of_that_centre": "Ge 0.24 -1.92 0.66; S -1.32 1.24 2.55; S 2.83 -0.46 -1.32; S -0.42 -0.70 -3.09; S 1.87 -1.78 2.04; S -1.73 -2.39 1.52; Ge 1.47 -1.74 -2.46; S 0.52 -3.26 -1.09; S 2.42 2.53 1.30; Ge -1.96 -0.82 3.12"}}, "cell 2": {"energy_above_the_free_gas_eV": {"r²SCAN+rVV10": -1.95, "rev-vdW-DF2": -1.73, "PBE0-D3(BJ)": -2.04, "r²SCAN": -1.73}, "r²SCAN+rVV10": {"zero-point_energy_above_the_free_gas's_eV": 0.12, "gas's_wavenumbers_per_cm": [140, 190, 260, 430, 800, 860, 1330, 1540, 1590, 3100, 3280, 3390], "gas's_bonds_Å": [1.029, 1.032, 1.041], "nearest_contacts_Å": "N···Ge 2.00, H···S 2.26, H···S 2.35, H···S 2.92, H···Ge 2.98, H···S 3.00", "gas's_Bader_charge": 0.16, "from_its_centre_to_the_untouched_film's_nearest_atom_Å": 2.55, "film's_largest_move_Å": "Ge 0.49", "film's_strain_energy_eV": 0.46, "film's_bonds_changed": "none", "gas's_atoms_from_its_centre_Å": "N 0.02 0.03 -0.05; H -0.62 0.67 0.45; H -0.53 -0.83 -0.23; H 0.84 -0.23 0.53", "film's_atoms_within_4_Å_of_that_centre": "Ge 0.66 0.79 -1.79; S -2.69 1.55 0.60; S 2.45 -1.90 0.85; S 0.86 -0.99 -3.04; S 2.57 1.75 -1.27; S -0.78 2.35 -2.33; Ge -2.69 1.38 -1.57; S -2.69 -0.78 -2.18; S -2.25 -2.93 1.03"}}, "cell 3": {"energy_above_the_free_gas_eV": {"r²SCAN+rVV10": -0.95, "rev-vdW-DF2": -0.82, "PBE0-D3(BJ)": -1.01, "r²SCAN": -0.7}, "r²SCAN+rVV10": {"zero-point_energy_above_the_free_gas's_eV": 0.13, "gas's_wavenumbers_per_cm": [200, 240, 270, 460, 790, 810, 1310, 1560, 1590, 3170, 3250, 3460], "gas's_bonds_Å": [1.023, 1.032, 1.037], "nearest_contacts_Å": "N···Ge 1.99, H···S 2.24, H···S 2.25, H···S 2.52, H···S 2.82, H···S 2.99", "gas's_Bader_charge": 0.13, "from_its_centre_to_the_untouched_film's_nearest_atom_Å": 2.14, "film's_largest_move_Å": "S 1.09", "film's_strain_energy_eV": 0.95, "film's_bonds_changed": {"broken": {"Ge–S": 1}}, "gas's_atoms_from_its_centre_Å": "N 0.06 0.01 0.01; H -0.35 -0.14 0.93; H -0.43 0.82 -0.42; H -0.12 -0.81 -0.59", "film's_atoms_within_4_Å_of_that_centre": "Ge 2.01 0.39 0.16; S 1.71 1.80 1.88; S -0.58 -2.44 1.93; S 0.35 -2.59 -1.86; S -2.90 -1.25 -0.65; S -1.70 2.37 -1.44; S 2.54 0.75 -1.90; S 3.23 -1.29 0.72; S -1.36 0.18 -3.41; Ge -2.51 -2.86 0.84"}}, "cell 4": {"energy_above_the_free_gas_eV": {"r²SCAN+rVV10": -1.26, "rev-vdW-DF2": -1.07, "PBE0-D3(BJ)": -1.31, "r²SCAN": -1.04}, "r²SCAN+rVV10": {"zero-point_energy_above_the_free_gas's_eV": 0.13, "gas's_wavenumbers_per_cm": [160, 180, 290, 440, 720, 800, 1320, 1570, 1600, 3160, 3350, 3420], "gas's_bonds_Å": [1.028, 1.029, 1.041], "nearest_contacts_Å": "N···Ge 2.00, H···S 2.50, H···S 2.62, H···S 2.68, H···S 2.73, H···Ge 2.84", "gas's_Bader_charge": 0.18, "from_its_centre_to_the_untouched_film's_nearest_atom_Å": 2.81, "film's_largest_move_Å": "Ge 1.20", "film's_strain_energy_eV": 1.26, "film's_bonds_changed": {"broken": {"Ge–S": 1}}, "gas's_atoms_from_its_centre_Å": "N -0.02 0.06 -0.02; H 0.62 -0.38 -0.69; H 0.50 0.15 0.87; H -0.79 -0.61 0.15", "film's_atoms_within_4_Å_of_that_centre": "Ge -0.82 1.71 -0.81; S 2.99 1.11 -0.16; S -0.80 1.15 -2.94; S 1.51 -1.35 2.60; S -0.69 1.52 2.90; S -2.78 1.87 0.16; S 2.45 -2.32 -0.91; S -3.09 -1.44 -0.79; S 0.24 3.49 -0.12; Ge -0.23 -0.63 3.50"}}, "cell 5": {"energy_above_the_free_gas_eV": {"r²SCAN+rVV10": -1.1, "rev-vdW-DF2": -0.98, "PBE0-D3(BJ)": -1.11, "r²SCAN": -0.9}, "r²SCAN+rVV10": {"zero-point_energy_above_the_free_gas's_eV": 0.13, "gas's_wavenumbers_per_cm": [160, 240, 300, 470, 810, 880, 1320, 1580, 1590, 2960, 3280, 3420], "gas's_bonds_Å": [1.027, 1.031, 1.048], "nearest_contacts_Å": "N···Ge 1.98, H···S 2.15, H···S 2.28, H···S 2.97, H···S 2.98, H···S 3.06", "gas's_Bader_charge": 0.14, "from_its_centre_to_the_untouched_film's_nearest_atom_Å": 1.3, "film's_largest_move_Å": "Ge 0.90", "film's_strain_energy_eV": 1.29, "part_of_that_which_stays_once_the_film_is_relaxed_without_the_gas_eV": 0.82, "film's_bonds_changed": "none", "gas's_atoms_from_its_centre_Å": "N -0.01 -0.03 -0.05; H -0.85 -0.07 0.57; H 0.20 0.95 -0.27; H 0.79 -0.42 0.45", "film's_atoms_within_4_Å_of_that_centre": "Ge -0.38 -1.15 -1.65; S 1.74 -1.01 -2.31; S -2.78 -0.42 1.46; S -1.61 0.44 -2.69; S 0.84 3.11 0.09; S -1.06 -3.00 -0.81; S 1.59 0.76 3.21; S 3.71 0.00 0.73"}}}, "run_times": ["r²SCAN+rVV10 relaxation and vibrations of the free gas, in VASP (4 atoms): 650 s on 16 vCPUs (Intel Xeon).", "single points in r²SCAN+rVV10, then rev-vdW-DF2, then r²SCAN, then PBE0-D3(BJ), in VASP, 16 runs (4 to 106 atoms): 165 to 8,152 s each on 16 vCPUs (AMD EPYC, Intel Xeon).", "r²SCAN+rVV10 relaxation of the film alone, in VASP, 15 runs (102 atoms): 590 to 3,218 s each on 16 vCPUs (AMD EPYC, Intel Xeon).", "the search for sites and paths with the learned potential PET-MAD-S 1.6, 5 runs (106 atoms): 6,710 to 12,014 s each on 16 vCPUs (AMD EPYC).", "r²SCAN+rVV10 relaxation of the gas at a site, in VASP, 13 runs (106 atoms): 594 to 5,878 s each on 16 vCPUs (AMD EPYC, Intel Xeon).", "r²SCAN+rVV10 search for the saddle at a top, in VASP, 81 runs (106 atoms): 814 to 26,985 s each on 16 vCPUs (AMD EPYC, Intel Xeon).", "r²SCAN+rVV10 relaxations from both sides of the highest top, in VASP, 5 runs (106 atoms): 3,318 to 7,575 s each on 16 vCPUs (AMD EPYC, Intel Xeon).", "single points in r²SCAN+rVV10, in VASP, 10 runs (102 atoms): 686 to 1,632 s each on 16 vCPUs (AMD EPYC, Intel Xeon).", "r²SCAN+rVV10 vibrations of the gas in the held film, in VASP, 10 runs (106 atoms): 3,433 to 6,245 s each on 16 vCPUs (AMD EPYC, Intel Xeon)."]}